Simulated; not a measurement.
{"formula": "SrBi2O4", "space_group": "C2/m", "property": "point defect", "of": {"defect": "N on O's site", "site": ["O", "4i", 0.2056, 0, 0.8501]}, "method": {"name": "r²SCAN+rVV10 supercell at one k-point, searched from several starting structures in PBEsol, corrected for its size, and set against HSE06's band edges", "program": "VASP 6.6.1, with our DFT code for the band edges and the permittivity, and pydefect 0.10.1 for the correction", "known_error": "Twenty-four acceptors' levels were 0.26 eV from measured ones on average, and mostly too deep; formation energies were 0.5 eV off for Schottky and Frenkel pairs, nearly all in halides, and a like calculation of neutral oxygen vacancies was 0.8 eV off."}, "notes": ["Only the nearest neighbours are listed, so longer bonds may be left out. An element's sites are numbered in the order in which the structure lists them.", "The remaining notes are on the crystal's structure and ground state.", "Without spin–orbit coupling, a wide gap in r²SCAN+rVV10 of an oxide of Bi is typically within about 10% of the measured edge of absorption.", "With spin–orbit coupling a gap in r²SCAN+rVV10 is usually too narrow, so it needn't be nearer the real one than the gap without."], "caution": "Some of these results are doubtful; see the notes after them.", "structure": {"cell": {"a": 19.22, "b": 4.328, "c": 5.991, "beta": 93.55}, "sites": [["Sr", "4i", 0.2349, 0, 0.2605], ["Bi", "4i", 0.101, 0, 0.8121], ["Bi", "4i", 0.4248, 0, 0.7258], ["O", "4i", 0.0914, 0, 0.1713], ["O", "4i", 0.2056, 0, 0.8501], ["O", "4i", 0.3267, 0, 0.5764], ["O", "4i", 0.4057, 0, 0.0739]], "relaxed_in": "r²SCAN+rVV10", "starting_structure": "a calculated one from the Materials Project"}, "values": {"stable_charges": null, "transition_levels": null, "formation_energy_with_fermi_level_at_valence_band_top_eV": null, "formation_energy_with_fermi_level_in_mid_gap_eV": null}, "ground_state": {"method": "r²SCAN+rVV10", "program": "our DFT code", "energy_above_hull_meV_per_atom": 0, "magnetic_order": "none"}, "notes_on_the_results": {"notes": ["Charges from +3 to −1 were calculated, in a supercell of 56 atoms whose images lie 10.5 Å apart. There, at one mean-value k-point, away from Γ, VASP relaxed 92 defect structures with PBEsol, and then, with r²SCAN+rVV10, the best at each charge that the defect held. A relaxation stops, often at its first step in the second functional, once it is predicted to gain under 4 meV more in the first or 8 meV in the second, and that gain is counted. One that runs out of steps may have up to 50 meV left. The size correction (after Kumagai and Oba) uses a static permittivity of 9 to 26 by axis. Each of three sites of O had its own search through the charges. The numbers here are for the site O2, on which the defect costs least in r²SCAN+rVV10, to within 0.05 eV, at a charge of +2. Of the four sites that O has, only three were calculated.", "The band edges are HSE06's, by our DFT code, 3.7 eV apart. Aligned by the mean electrostatic potential, HSE06's valence-band top lies 0.52 eV below r²SCAN+rVV10's, and its conduction-band bottom 0.18 eV above r²SCAN+rVV10's, whose gap is 3.03 eV with the supercell's settings. These values leave out spin–orbit coupling, which narrows the ground state's gap by 0.17 eV. Unless it is said below, a deep level stays put while those edges move, so its depth changes by that edge's shift.", "The defect's levels aren't settled, since at a charge of +3 the whole cell rearranged. Started from the same rearrangement, the perfect supercell gains nothing that matters in PBEsol, so the rearrangement is the defect's own, and reaches too far for this cell.", "The study goes on without counting those runs of the defect, so none of the numbers below is settled. That leaves no calculated state at a charge of +3, though one there may be stable. It may lie far lower, so any formation energy below may be far too high, and any charge beyond those that were calculated is a guess. As the Fermi level rises through the gap, the defect's charge goes from +2 to 0, then −1. (+2/0) lies 1.81 eV above the valence-band top and 1.92 eV below the conduction-band bottom. It takes more than one electron at once (negative U), and there the charge +1 lies 0.12 eV higher. (0/−1) lies 2.12 eV above the valence-band top and 1.61 eV below the conduction-band bottom. A missing state could only deepen the acceptor level.", "At a charge of −1, it has 1 Bi at 2.00 Å and 3 Sr at 2.52 Å, where O had 1 Bi at 2.01 Å and 3 Sr at 2.49 to 2.55 Å. At a charge of 0, with one unpaired electron and 78% of the atoms' spin on one N, it has 1 Bi at 2.10 Å and 3 Sr at 2.52 to 2.63 Å, where O had 1 Bi at 2.01 Å and 3 Sr at 2.49 to 2.55 Å. At a charge of +2, with one unpaired electron and 93% of the atoms' spin on one N and one O, it has 1 O at 1.33 Å, 1 Bi at 2.19 Å and 1 Sr at 2.67 Å, where O had 1 Bi at 2.01 Å and 3 Sr at 2.49 to 2.55 Å (of which 2 Sr are now 2.88 to 3.08 Å away), and lies 0.7 Å off the site, and one O atom has moved 1.5 Å towards the defect's site.", "Formation energy, not settled: 3.74 eV with the Fermi level in mid-gap (0.12 eV at the valence-band top and 2.13 eV at the conduction-band bottom), under the conditions of growth that favour the defect most, with chemical potentials, counted from the elements at 0 K, of −1.03 eV for N and −2.36 eV for O, in equilibrium with elemental Bi, N₂ gas at 1000 K and 1 bar and solid Sr₂Bi₂O₅ from the Materials Project.", "At a charge of −1 the defect can capture a hole from the valence-band top, which frees 2.12 eV. Its luminescence isn't settled, since its levels aren't, so these numbers are only for information. The atoms then move, by 3.1 amu^½ Å in mass-weighted distance, and give 0.80 eV to phonons, so the emission peaks at 1.32 eV. Of that relaxation, 0.28 eV is the correction for the cell's size, mostly for the ions' polarisation beyond it. The motion and its forces are only those within the cell. By the forces that set off that motion, the phonons' mean energy is 46 meV, and so the Huang–Rhys factor is 17. That makes the band 0.45 eV wide at half its height in the cold, and 0.54 eV at 300 K. The two states' parabolas cross 0.54 eV up, which is the classical barrier to capture without light. Any error in HSE06's gap passes into these energies.", "At a charge of +3 and −1 at least one starting structure didn't settle, or rearranged the whole cell, and is left out.", "The levels on the other sites are only for information, and are from r²SCAN+rVV10's energies, counted from HSE06's valence-band top. On O1 it costs 0.85 eV less in mid-gap, and has (+3/+2) at 1.19 eV; (+2/+1) at 1.28 eV; (+1/−1) at 1.36 eV. On O3 it costs 0.21 eV less in mid-gap, and has (+3/+2) at 1.57 eV; (+2/0) at 1.57 eV; (0/−1) at 1.98 eV.", "These further numbers aren't settled. A state at a charge of +3 isn't counted, since the whole cell rearranged. If it is counted, then by r²SCAN+rVV10's own states, at +3, +2, +1, 0 and −1, (+3/+2) lies 1.34 eV above the valence-band top."]}, "run_times": {"this_property": ["Our DFT code, r²SCAN single point, 2 runs (14 atoms): 7 s (36 k-points) and 18 s (160 k-points) on 4 vCPUs (AMD EPYC).", "Our DFT code, r²SCAN single point with band energies (14 atoms, 36 k-points, bands at 94 k-points): 7 s on 16 vCPUs (AMD EPYC).", "Our DFT code, r²SCAN single point with band energies, 3 runs (14 atoms): from 8 s (100 k-points, bands at 4 k-points) to 13 s (36 k-points, bands at 32 k-points) on 4 vCPUs (AMD EPYC), summing to 32 s.", "Our DFT code, HSE06 single point with band energies (14 atoms, 25 k-points, bands at 9 k-points): 52 s on 16 vCPUs (AMD EPYC).", "Our DFT code, r²SCAN DFPT Γ-point phonons, permittivity and Born charges with their ground state (14 atoms, 36 k-points, further k-points of its own for the field's response): 56 s on 4 vCPUs (AMD EPYC 9R45).", "pydefect, finite-size charge corrections, 94 runs: 2 to 4 s each on 4 vCPUs, summing to 3.6 min.", "Its runs, timed or not, include those on the perfect crystal, and any on an element, but not those behind its hull of competing phases."]}}